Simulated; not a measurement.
{"formula": "Sr3RhN3", "space_group": "P6_3/m", "property": "magnetic ground state among collinear orders", "method": {"name": "r²SCAN", "program": "dft", "known_error": "On metals with no moment on V to Ni or in an f shell in our tests, it told rightly whether a magnet has a net moment or is an antiferromagnet in 4 of 7, gave moments to 7 of 18 that have no magnetic order, and made weak magnets' moments several times too large. Its competing phases and elements may have used one too. Put on one zero, their energies agreed within 0.13 meV per atom in nine of ten, but about one magnetic run in fifty ended in another state."}, "notes": ["The moments are spins alone, and a site's is that within a sphere whose radius is about 0.4 of its atom's shortest bond.", "r²SCAN can give a metal moments that are too large, or that the real one lacks, and can choose the wrong order."], "caution": "Some of these results are doubtful; see the notes after them.", "values": {"magnetic_order": "ferromagnetic", "kind_of_order_is_decided_in_this_method": false, "net_moment_μB_per_formula_unit": 0.86, "magnetisation_T": 0.074, "site_moments_μB": {"Rh": 0.19, "N": 0.09}, "spin_polarisation_at_fermi_level_percent": -68, "list_of_orders": [{"order": "parallel spins", "energy_meV_per_magnetic_atom": 0}, {"order": "spins opposed in 2/3 of the Rh–Rh pairs at 5.16 Å", "energy_meV_per_magnetic_atom": 11.0}, {"order": "spins opposed in 1/3 of the Rh–Rh pairs at 5.16 Å", "energy_meV_per_magnetic_atom": 16.1}, {"order": "spins opposed in all of the Rh–Rh pairs at 5.16 Å", "energy_meV_per_magnetic_atom": 24}]}, "structure": {"cell": {"a": 7.675, "c": 5.297}, "sites": [["Sr", "6h", 0.363, 0.0941, 0.25], ["Rh", "2c", "1/3", "2/3", 0.25], ["N", "6h", 0.106, 0.7002, 0.25]], "relaxed_in": "r²SCAN", "starting_structure": "a calculated one from the Materials Project"}, "ground_state": {"method": "r²SCAN", "program": "dft", "energy_above_hull_meV_per_atom": 59}, "notes_on_the_results": {"notes": ["By their coarse meshes of k-points, the list's energies can be several meV off.", "The polarisation is averaged over about 0.1 eV, and is negative since it favours the minority spin.", "The magnetic order is undecided, since the lowest states are too close to rank with confidence. One of them has opposed spins and no net moment, and the values are for another.", "This is the lowest state found from eight collinear starts. The list's distances and energies, per Rh, are from rougher runs with fewer k-points, on the structure relaxed from parallel spins. With the two compared states relaxed and with the full k-points, the best other state lies 3.6 meV per Rh higher. Most of the moment lies outside the spheres of the atoms that count as magnetic, so these energies aren't couplings between those atoms' spins. The list leaves out the state without moments, which lies at +35."]}}